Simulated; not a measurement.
{"formula": "BaCoO2", "space_group": "P3_121", "property": "surface energy and band edges", "of": {"face": "(1 0 -1 0)", "terminations": ["O, with Ba at 0.23 Å beneath it as cut", "O, with BaCo at 0.64 Å beneath it as cut"]}, "method": {"name": "r²SCAN+U (U = 2.3 eV on Co) on a slab, with HSE06 for the band edges that are marked so", "program": "dft", "known_error": "We haven't tested such a face's values against measurement."}, "notes": ["The slab was started in the crystal's magnetic order, and no other was tried at the face.", "The moments are sizes, for each element's outermost atoms, however deep those lie. Each is within a sphere whose radius is about 0.4 of its atom's shortest bond, so a change in that bond at the face changes the value by that alone.", "The cut breaks 15.1 Ba–O (2.67 to 3.26 Å) and 5.0 Co–O (1.93 Å) bonds per nm², for the two new faces together.", "The slab's two sides differ, so its energy and stress are their means, and any pair of numbers is in the order of the terminations.", "The slab is bare and stoichiometric. A learned potential (PET-OMat) chose its cut and starting positions, from which r²SCAN+U relaxed it, with its middle held. A reconstruction may have been missed.", "The remaining notes are on the crystal's structure and ground state.", "In our tests on oxides, the gap in r²SCAN with a U missed measured ones by 0.5 eV on average, and was about as often too wide as too narrow.", "r²SCAN+U can choose the wrong magnetic order, or give one to a crystal that really has none."], "caution": "Some of these results are doubtful; see the notes after them.", "values": {"mean_surface_energy_J_per_m2": 0.92, "ionisation_energy_eV": null, "electron_affinity_eV": null, "mean_tensile_surface_stress_averaged_over_directions_N_per_m": -0.1, "outer_atoms_move_out_from_slab_middle_A": [{"O": -0.15}, {"O": -0.2}], "moment_within_spheres_of_topmost_atoms_μB": [{"Co": 2.26}, {"Co": 2.29}], "their_moment_within_spheres_in_the_crystal_μB": [{"Co": 2.38}, {"Co": 2.38}]}, "structure": {"cell": {"a": 5.886, "c": 6.731}, "sites": [["Ba", "3a", 0.346, 0, "1/3"], ["Co", "3b", 0.4152, 0, "5/6"], ["O", "6c", 0.1258, 0.7001, 0.959]], "relaxed_in": "r²SCAN+U (U = 2.3 eV on Co)", "starting_structure": "a calculated one from the Materials Project", "slab": {"atoms": 72, "thickness_A": 15.3, "surface_cell": {"a": 5.89, "b": 13.46, "gamma": 90.0}}}, "ground_state": {"method": "r²SCAN+U", "program": "dft", "energy_above_hull_meV_per_atom": 0, "magnetic_order": "antiferromagnetic"}, "notes_on_the_results": {"notes": ["Those differ slightly, which adds to the error of any difference between the runs, and can by itself fail a check.", "Once relaxed, the slab seems to have an electric field inside, which tilts its levels from one face to the other. So its levels are unreliable, and aren't given as values.", "In the slab's middle, the orbitals that have a U started from the crystal's own filling. Near its faces they went on from a thinner slab's, which had started from that too. The free atoms were slightly shaken. Some or all of the outer Co ions ended in another filling than the crystal's. The outer ions' other fillings weren't searched, and one may lie lower.", "Another cut of this face gives 0.98 J/m², as the mean of its two sides.", "Another cut of this face gives 1.06 J/m²."]}, "run_times": {"this_property": ["The learned potential PET-OMat, first guess at the structure, which DFT may not use (24 atoms): 13 s on 4 vCPUs (Intel Xeon).", "The learned potential PET-OMat, screening and relaxations of candidate slabs, 4 runs: from 76 s (at most 96 atoms, 1 face) to 4.2 min (at most 96 atoms, 10 faces) on 16 vCPUs (AMD EPYC), summing to 11 min.", "r²SCAN+U relaxation in a fixed cell, 14 runs (spin-polarised): from 33 s (24 atoms, 36 k-points, 5 steps) to 14 min (144 atoms, 3 k-points, cell with vacuum, 6 steps) on 16 vCPUs, summing to 90 min.", "r²SCAN+U single point, 3 runs (24 atoms, spin-polarised): from 40 s (36 k-points) to 1.7 min (48 k-points) on 4 vCPUs, summing to 3.0 min.", "r²SCAN+U single point, 19 runs (spin-polarised, cell with vacuum): from 26 s (48 atoms, 3 k-points) to 8.7 min (120 atoms, 8 k-points) on 16 vCPUs, summing to 53 min.", "r²SCAN+U single point with band energies, 6 runs (spin-polarised, cell with vacuum): from 9.0 min (72 atoms, 8 k-points, bands at 22 k-points) to 55 min (120 atoms, 8 k-points, bands at 22 k-points) on 16 vCPUs (Intel Xeon), summing to 2.5 h.", "r²SCAN+U single point with band energies (24 atoms, 36 k-points, bands at 1 k-point, spin-polarised): 35 s on 4 vCPUs (Intel Xeon).", "HSE06 single point (24 atoms, 36 k-points, spin-polarised): 77 s on 16 vCPUs (Intel Xeon).", "HSE06 single point, out of memory (96 atoms, 3 k-points, spin-polarised, cell with vacuum): 11 s on 16 vCPUs (AMD EPYC).", "HSE06 single point, 2 runs (48 atoms, 3 k-points, spin-polarised, cell with vacuum): 42 min to 2.5 h each on 16 vCPUs (AMD EPYC).", "HSE06 single point (72 atoms, 3 k-points, spin-polarised, cell with vacuum): 5.3 h on 32 vCPUs (Intel Xeon).", "r²SCAN+U single point, with its SCF unconverged (72 atoms, 8 k-points, spin-polarised, cell with vacuum): 34 min on 16 vCPUs (Intel Xeon).", "r²SCAN+U single point (72 atoms, 8 k-points, spin-polarised, cell with vacuum): 2.8 h on 32 vCPUs (Intel Xeon).", "HSE06 single point, with its SCF unconverged, 3 runs (48 atoms, 3 k-points, spin-polarised, cell with vacuum): 8.9 to 14 min each on 16 vCPUs, summing to 34 min.", "HSE06 single point, with its SCF unconverged (72 atoms, 3 k-points, spin-polarised, cell with vacuum): 14 min on 32 vCPUs (Intel Xeon).", "r²SCAN+U relaxation in a fixed cell, with its SCF unconverged (72 atoms, 3 k-points, spin-polarised, cell with vacuum): 16 min on 16 vCPUs (Intel Xeon).", "r²SCAN+U relaxation in a fixed cell (72 atoms, 3 k-points, spin-polarised, cell with vacuum, 14 steps): 4.7 h on 32 vCPUs (Intel Xeon).", "HSE06 single point, unfinished (72 atoms, 3 k-points, spin-polarised, cell with vacuum): 5.0 h on 32 vCPUs (Intel Xeon).", "Together these used 732 vCPU-hours.", "These runs were for 6 cuts of its faces together."]}}